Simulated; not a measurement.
{"formula": "Zr2TeSe3", "space_group": "C2/m", "property": "refractive index and optical absorption", "method": {"name": "r²SCAN with spin–orbit coupling, by independent particles, with the shift that would give HSE06's gap without the coupling, and without excitons, local fields or phonons", "program": "dft"}, "notes": ["Optical spectrum by independent particles, in the DFT code with r²SCAN and spin–orbit coupling, on the structure that r²SCAN+rVV10 relaxed, without excitons, local fields or phonons. Each transition is smeared by 0.1 eV, which limits how well an onset is placed."], "caution": "Some of these results are doubtful; see the notes after them.", "structure": {"cell": {"a": 14.427, "b": 3.84, "c": 13.296, "beta": 117.56}, "sites": [["Zr", "4i", 0.2463, 0, 0.1213], ["Zr", "4i", 0.2526, 0, 0.6242], ["Te", "4i", 0.1077, 0, 0.7196], ["Se", "4i", 0.1287, 0, 0.23], ["Se", "4i", 0.3715, 0, 0.0186], ["Se", "4i", 0.3705, 0, 0.5177]], "relaxed_in": "r²SCAN+rVV10", "starting_structure": "a calculated one from the Alexandria database"}, "values": {"refractive_index_at_589_nm": null, "onset_of_direct_absorption_at_1_per_μm_eV": null}, "ground_state": {"method": "r²SCAN+rVV10", "program": "dft", "energy_above_hull_meV_per_atom": 6, "magnetic_order": "none"}, "notes_on_the_results": {"notes": ["Since the unshifted direct gap with the coupling is so narrow, none of the figures in these notes is given as a value.", "Every transition is moved up by 0.25 eV, which without the coupling would make the least direct gap 0.45 eV, as in HSE06. The coupling narrows r²SCAN's least direct gap by 0.08 eV, to 0.13 eV, which the shift makes 0.38 eV. It narrows r²SCAN's band gap by 0.10 eV, and the same change turns the 0.37 eV in HSE06 into 0.27 eV.", "Averaged over polarisations, absorption reaches 1 per μm (10⁴ cm⁻¹) at 0.76 eV, which is 0.49 eV above the band gap of 0.27 eV, and 10 per μm at 1.30 eV. At 589 nm (2.10 eV) it is 47 per μm. Direct absorption that is under 1 per μm, but can still matter in a thick piece, begins at the least direct gap of 0.38 eV.", "Some polarisation reaches 1 per μm at 0.70 eV, and at 1.33 eV all of them do, a spread of 0.63 eV. The first polarisation lies along b and the last perpendicular to the bc plane, 90° apart.", "Up to 7 eV, the mean ε₂, smoothed by 0.1 eV, has peaks of 15 at 2.0 eV and 9.8 at 5.5 eV.", "With the ions held, the mean permittivity is 13.69 in the static limit, for a long-wave index of 3.70 and a birefringence of 1.001. At 589 nm the mean refractive index is 3.32 (3.70 along c, 3.26 along b and 3.07 perpendicular to the bc plane), with a birefringence of 0.627. That photon's energy lies above the direct gap, so the index there is the real part of a complex one, and can change fast with the wavelength. The mean index doesn't rise from 656 nm to 486, where it is 3.90 and 2.72, so it has no Abbe number.", "Sunlight (AM1.5G) offers 69.0 mA/cm² above the band gap of 0.27 eV, of which a film 500 nm thick on a mirror, with no reflection at its front, absorbs 59.2 by direct transitions. With only the radiative loss of a perfect absorber with that gap, the film's efficiency would be 3.1%.", "Without the coupling, by the same functional and shift, absorption would reach 1 per μm at 0.91 eV, which is 0.54 eV above its band gap of 0.37 eV; the spread between polarisations would be 0.59 eV; at 589 nm the absorption would be 53 per μm and the index 3.42; the film's efficiency would be 6.3%.", "Local fields would lower the index and the absorption most for light polarised perpendicular to its layers. The shift exceeds the unshifted direct gap with the coupling, so the strength of the absorption near the edge is uncertain. With the coupling the unshifted direct gap is under 0.15 eV. In this sum one k-point at so narrow a gap stands for its whole cell of the mesh, or is missed, so the absorption near the edge and the permittivity can be out several times over.", "The remaining notes are on the crystal's structure and ground state.", "In r²SCAN+rVV10, a gap as narrow as this crystal's is often half the real one, or less.", "Spin–orbit coupling takes the ground state's density of states at the Fermi level from 0.00 to 0.03 per eV per atom."], "on_the_method": {"known_error": "Our tests don't cover a spectrum that fails its checks."}}, "run_times": {"this_property": ["r²SCAN single point, 2 runs (12 atoms): 12 s (36 k-points) and 24 s (135 k-points) on 4 vCPUs.", "r²SCAN single point with band energies, 2 runs (12 atoms, 80 k-points): 10 s (bands at 28 k-points) and 15 s (bands at 132 k-points) on 16 vCPUs (AMD EPYC).", "HSE06 single point with band energies, 2 runs (12 atoms, 54 k-points, bands at 5 k-points): 35 to 48 s each on 16 vCPUs (AMD EPYC).", "r²SCAN+SOC single point with band energies (12 atoms, 54 k-points, with a search for the band edges over many further k-points): 37 s on 16 vCPUs (AMD EPYC).", "r²SCAN+SOC ground state and band symmetries (12 atoms, 8×8×8 k-mesh): 7.0 min on 16 vCPUs (AMD EPYC).", "r²SCAN+SOC single point with independent-particle optics (12 atoms, 108 k-points, 864-point k-mesh for the optics, 334 bands): 11 min on 16 vCPUs (AMD EPYC).", "r²SCAN single point with independent-particle optics (12 atoms, 108 k-points, 864-point k-mesh for the optics, 167 bands): 55 s on 16 vCPUs (AMD EPYC).", "r²SCAN single point with independent-particle optics (12 atoms, 108 k-points, 167 bands, k·p interpolation between the k-points): 1.7 min on 4 vCPUs (AMD EPYC).", "Together these used 5.9 vCPU-hours."]}}